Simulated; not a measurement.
{"formula": "Ce8Sb2S15", "space_group": "I4_1cd", "property": "a calculation that gave no result", "of": "relaxed structure and ground state", "method": {"name": "r²SCAN0", "program": "dft", "in_general": "The crystal is relaxed with density functional theory in a plane-wave PAW code, using r²SCAN0, a hybrid of r²SCAN with a quarter of exact exchange, with spin. DFT starts from a learned potential's guess (PET-MAD or PET-OMat) where that lies near the starting structure, and from the starting structure too where the guess goes far. A few collinear magnetic orders are tried wherever a moment survives, and the relaxation keeps the starting symmetry unless such an order lowers it. All this is at 0 K, for perfectly ordered crystals, without zero-point energy, spin–orbit coupling, a Hubbard U or long-range dispersion forces. Here r²SCAN relaxes each crystal first and searches its magnetic orders. r²SCAN0 then relaxes it again on a coarser k-mesh, and its energy is corrected to the usual mesh by the change that r²SCAN shows between the two. In HSE06, where we tested it, that leaves an error of about 2 meV per atom in an insulator, and up to 20 in a metal. Where both functionals give a crystal no moments and a gap of over 0.15 eV, and r²SCAN shows that the coarser mesh displaces its structure, that is corrected in the same way."}, "notes": ["Its times may leave out other runs that it had begun."], "structure": {"relaxed_in": null, "starting_structure": "a measured one from the Crystallography Open Database", "before_relaxation": {"space_group": "I4_1cd", "cell": {"a": 15.787, "c": 19.799}, "sites": [["Ce", "16b", 0.0189, 0.1498, 0], ["Ce", "16b", 0.0196, 0.3455, 0.8804], ["Ce", "16b", 0.1383, 0.2067, 0.248], ["Ce", "16b", 0.1424, 0.3506, 0.0671], ["Sb", "16b", 0.1028, 0.2844, 0.6651], ["S", "8a", 0, 0, 0.0689], ["S", "16b", 0.0235, 0.1714, 0.3612], ["S", "16b", 0.0267, 0.3267, 0.5164], ["S", "16b", 0.0367, 0.3487, 0.1914], ["S", "16b", 0.038, 0.1475, 0.6945], ["S", "16b", 0.1569, 0.1666, 0.1011], ["S", "16b", 0.1589, 0.2464, 0.9411], ["S", "16b", 0.1606, 0.3267, 0.7778]]}}, "notes_on_the_results": {"notes": ["The electrons did not reach self-consistency."]}, "run_times": {"this_calculation": ["The learned potential PET-MAD, first guess at the structure, which DFT may not use (100 atoms): 19 s on 4 vCPUs (AMD EPYC).", "r²SCAN single point, with its SCF unconverged, 134 runs (100 atoms, spin-polarised): from 13 min (2×2×2 k-mesh, light settings) to 3.6 h (32 k-points) on 16 vCPUs, summing to 127 h.", "r²SCAN single point, 44 runs (100 atoms, spin-polarised): from 1.8 h to 9.6 h (both of those: 2×2×2 k-mesh, light settings) on 32 vCPUs, summing to 171 h.", "r²SCAN single point (100 atoms, 2×2×2 k-mesh, light settings): 9.2 min on 16 vCPUs (Intel Xeon).", "r²SCAN relaxation, with its SCF unconverged (100 atoms, 2×2×2 k-mesh, spin-polarised): 26 min on 16 vCPUs (AMD EPYC).", "r²SCAN relaxation (100 atoms, 2×2×2 k-mesh, spin-polarised, 8 steps): 3.6 h on 32 vCPUs (AMD EPYC).", "r²SCAN single point, out of memory, 47 runs (100 atoms, 2×2×2 k-mesh, spin-polarised, light settings): 2 to 4 s each on 32 vCPUs, summing to 2.3 min.", "r²SCAN0 single point, with its SCF unconverged, 8 runs (100 atoms, 1 k-point, spin-polarised): 6.8 to 19 min each on 32 vCPUs, summing to 97 min.", "PBEsol+U single point, with its SCF unconverged, 5 runs (100 atoms, 1 k-point, spin-polarised): 31 min to 1.8 h each on 16 vCPUs (Intel Xeon), summing to 5.1 h.", "PBEsol+U single point, stopped by an error (100 atoms, 1 k-point, spin-polarised): 76 min on 16 vCPUs (Intel Xeon).", "Together these used 7794 vCPU-hours."]}}